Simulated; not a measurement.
{"formula": "CsLaCo2Br8", "space_group": "R-3", "property": "orbital make-up of the electronic states", "method": {"name": "r²SCAN+U+rVV10 (U = 2.3 eV on Co), with Löwdin's projections of the states", "program": "our DFT code", "known_error": "In our tests on eleven compounds of Cr to Ni, VASP's U, which acts on other orbitals than our DFT code's, gave the d states 1 to 9 points more of the valence edge, in one made the lowest empty state another band's, and moved the d states' centre up by up to 0.4 eV and the anion's p down by up to 0.6 in the five where those were compared, while another choice of orbitals often changes a share by 10 to 60% of itself."}, "notes": ["Our DFT code projects the states on free atoms' orbitals, made orthogonal by Löwdin's method, and our own script averages over energy, so counts and shares are approximate.", "A shell's centre is the mean energy of the middle 80% of its filled states, over all its element's atoms, and its marks are the means around their 10% and 90% points. Its count includes its share of the bonds, so a formally empty shell has one too.", "Energies are from the valence-band top, and states are counted down to −12 eV, or −17 for Cs 5p, La 5d and Br 4p. A shell may have gaps between its marks, so its centre is a mean and needn't be a level. Weight in a distant band can pull a mark far out, and the centre too.", "The U lowers the filled states of the shell that it acts on and raises the empty ones, so these figures depend on its size.", "The shares of the highest filled and the lowest empty state are means over any states that are degenerate with them. Those within 0.3 eV can differ, since a flatter band nearby can outweigh that state.", "The rest of the states lies in shells that aren't named, such as most elements' outer s, or in no orbital, as between the atoms. Most metals' empty p shells aren't projected on, so their neighbours' counts and shares take in part of that weight.", "The empty d shell of Cs isn't projected on, so the other atoms' shares take in part of that weight.", "The d shell of La is wide enough to take in part of the neighbours' states, so its weight in the filled states can be too high.", "The f shell of La is empty in the free atom, so its count is mixed in from other states, and its weight in the filled states depends much on the projection.", "r²SCAN puts the empty f levels of La too low, so their share of the lowest empty states can be too high.", "These states are calculated without spin–orbit coupling, which would split Br 4p and Cs 5p.", "The remaining notes are on the crystal's structure and ground state.", "In our tests on five chlorides and bromides, the gap in r²SCAN with a U was up to 1.5 eV too narrow.", "r²SCAN+U+rVV10 can choose the wrong magnetic order, or give one to a crystal that really has none."], "caution": "The crystal's structure or ground state is in some doubt; see the notes after the results.", "values": {"filled_shells": {"Cs 5p": {"electrons_per_atom": 6.0, "centre_eV": -6.8, "lower_mark_eV": -6.9, "upper_mark_eV": -6.7}, "La 5d": {"electrons_per_atom": 1.6, "centre_eV": null, "lower_mark_eV": null, "upper_mark_eV": -1.3}, "La 4f": {"electrons_per_atom": 0.2, "centre_eV": -1.59, "lower_mark_eV": -2.9, "upper_mark_eV": -0.7}, "Co 3d": {"electrons_per_atom": 7.3, "centre_eV": -3.45, "lower_mark_eV": -5.0, "upper_mark_eV": -1.0}, "Br 4p": {"electrons_per_atom": 5.5, "centre_eV": -1.85, "lower_mark_eV": -3.5, "upper_mark_eV": -0.5}}, "shares_within_0.3_eV_of_the_valence_band_top_percent": {"Br 4p": 88, "Co 3d": 10, "the rest": 1}, "shares_within_0.3_eV_of_the_conduction_band_bottom_percent": {"Co 3d": 76, "Br 4p": 8, "La 4f": 7, "La 5d": 5, "the rest": 5}, "shares_of_the_highest_filled_state_percent": {"Br 4p": 90, "Co 3d": 9, "the rest": 1}, "shares_of_the_lowest_empty_state_percent": {"Co 3d": 77, "Br 4p": 9, "La 4f": 6, "La 5d": 1, "the rest": 6}}, "structure": {"cell": {"a": 6.853, "c": 29.368}, "sites": [["Cs", "3a", 0, 0, 0], ["La", "3b", 0, 0, 0.5], ["Co", "6c", 0, 0, 0.2534], ["Br", "6c", 0, 0, 0.3331], ["Br", "18f", -0.0119, 0.3449, 0.442]], "relaxed_in": "r²SCAN+U+rVV10 (U = 2.3 eV on Co)", "starting_structure": "a calculated one from the Alexandria database"}, "ground_state": {"method": "r²SCAN+U+rVV10", "program": "our DFT code", "energy_above_hull_meV_per_atom": 75, "magnetic_order": "antiferromagnetic", "kind_of_order_is_decided_in_this_method": false}, "notes_on_the_results": {"notes": ["Part of La 5d lies far down, among the s bands, which pull its lower mark down to −14.0 eV, and can pull its centre too, which comes out at −3.72 eV, so neither is given as a value.", "The highest energy at which Cs 5p holds most of the states is −6.73 eV, and the next band begins 1.70 eV above that.", "The remaining notes are on the crystal's structure and ground state.", "The magnetic order is undecided, since the lowest states are too close to rank with confidence.", "The gap depends on the order: in r²SCAN+U+rVV10 and on the same k-points, another state, with a net moment of 6.0 μB per formula unit, has a gap that is 0.08 eV narrower.", "The electrons with a U may settle in several states, and this is the lowest that a search found in this cell."]}, "run_times": {"this_property": ["Our DFT code, r²SCAN+U+rVV10 single point with density of states (12 atoms, 5×5×5 k-mesh, 10×10×10 k-mesh for the density of states, spin-polarised): 3.7 min on 16 vCPUs (Intel Xeon)."]}}